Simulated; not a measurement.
{"series": "A free film of polar orthorhombic (Pca2₁) ZrO2 with (111) faces, 5 layers of cations thick, at -1.5% biaxial strain", "what_changes": "what cancels the polarisation's bound charge", "about": "These values are gathered from the members' own records, and the series may have further members that aren't given here. A pair of members is compared in the methods that have both. The methods disagree on it if two put it in opposite orders, each by more than any stated margin, and it's otherwise too close to tell if one is within that margin. Signs are counted likewise. A percentage is null where the mean size is within the margin. Agreement between methods doesn't show that they're right.", "quantities": [{"quantity": "the film's gap, in eV", "methods_and_checks": [{"for": ["nothing"], "about": "Single points, in VASP unless another code is named, on r²SCAN+rVV10 structures that the learned potential PET-MAD searched, at 0 K with static nuclei. One-shot HSE06 is HSE06's energy and levels on r²SCAN+rVV10's orbitals, without self-consistency. The crystals' ionisation energies in HSE06, one-shot or self-consistent, against 9 from photoemission on oxides and GaN: 7% off on average (our mark is 10%), and 3 are too large in size; the changes between them are 71% off (mark 50%), and 24 of 27 go the right way. This missed our marks. A search with twice the effort, from another seed, found a lower form, by over 0.02 J/m², in 0 of 40 bare films that keep their phase. The largest gain was 0.00 J/m², or 0% of their mean surface energy. The records give the forms so found, but a film with no such start may have missed as much. One-shot gaps are wider than self-consistent ones by 10% in TiO2, 32% in CeO2, and within 5% of them in our other compounds that had both."}, {"for": ["1 × (OH⁻ added on the polarisation's positive face and H⁺ added on its negative one)"], "about": "Single points, in VASP unless another code is named, on r²SCAN+rVV10 structures that the learned potential PET-MAD searched, at 0 K with static nuclei. One-shot HSE06 is HSE06's energy and levels on r²SCAN+rVV10's orbitals, without self-consistency. The crystals' ionisation energies in HSE06, one-shot or self-consistent, against 9 from photoemission on oxides and GaN: 7% off on average (our mark is 10%), and 3 are too large in size; the changes between them are 71% off (mark 50%), and 24 of 27 go the right way. This missed our marks. A search with twice the effort, from another seed, found a lower form, by over 0.02 J/m², in 3 of 34 films with an ending or moved ions that keep their phase. The largest gain was 0.09 J/m², or 8% of their mean surface energy. The records give the forms so found, but a film with no such start may have missed as much. With hydrogen on the faces, the levels depend on which of several nearly tied arrangements is lowest. In 33 of our first 94 watered films with several forms, those within 0.1 eV of each other differed by over 0.5 eV in the vacuum's step, and by up to 1.9 eV, or 30% of an ionisation energy. One-shot gaps are wider than self-consistent ones by 10% in TiO2, 32% in CeO2, and within 5% of them in our other compounds that had both."}], "members": [{"member": "nothing", "note": "A film that we count as having left this phase is 0.11 J/m² lower in r²SCAN+rVV10. Its faces have over 11 μC/cm² of uncancelled charge. Any faces with which it leaves its phase are passed over, so its faces needn't be those that it has at other thicknesses.", "r²SCAN+rVV10": 2.81, "one-shot HSE06": 4.0}, {"member": "1 × (OH⁻ added on the polarisation's positive face and H⁺ added on its negative one)", "note": "The bare film that its change counts from is only metastable, 0.11 J/m² over one that has left the phase, in r²SCAN+rVV10.", "r²SCAN+rVV10": 4.23, "one-shot HSE06": 5.45}], "agreement": {"margin": 0.05, "one-shot HSE06 against r²SCAN+rVV10": {"on_each_member's_sign": {"agree": 2, "disagree": 0}, "on_each_pair's_order": {"agree": 1, "disagree": 0}, "mean_difference": 1.2, "mean_absolute_difference_as_percent_of_the_mean_size": 34.2, "mean_absolute_difference_in_changes_between_members_as_percent_of_their_mean_size": 2.1}}}, {"quantity": "the vacuum's level beside the polarisation's negative face, over that beside its positive one, in eV", "methods_and_checks": [{"for": ["nothing"], "about": "Single points, in VASP unless another code is named, on r²SCAN+rVV10 structures that the learned potential PET-MAD searched, at 0 K with static nuclei. One-shot HSE06 is HSE06's energy and levels on r²SCAN+rVV10's orbitals, without self-consistency. It hasn't been checked against measurements. A search with twice the effort, from another seed, found a lower form, by over 0.02 J/m², in 0 of 40 bare films that keep their phase. The largest gain was 0.00 J/m², or 0% of their mean surface energy. The records give the forms so found, but a film with no such start may have missed as much."}, {"for": ["1 × (OH⁻ added on the polarisation's positive face and H⁺ added on its negative one)"], "about": "Single points, in VASP unless another code is named, on r²SCAN+rVV10 structures that the learned potential PET-MAD searched, at 0 K with static nuclei. One-shot HSE06 is HSE06's energy and levels on r²SCAN+rVV10's orbitals, without self-consistency. It hasn't been checked against measurements. A search with twice the effort, from another seed, found a lower form, by over 0.02 J/m², in 3 of 34 films with an ending or moved ions that keep their phase. The largest gain was 0.09 J/m², or 8% of their mean surface energy. The records give the forms so found, but a film with no such start may have missed as much. With hydrogen on the faces, the levels depend on which of several nearly tied arrangements is lowest. In 33 of our first 94 watered films with several forms, those within 0.1 eV of each other differed by over 0.5 eV in the vacuum's step, and by up to 1.9 eV, or 30% of an ionisation energy."}], "members": [{"member": "nothing", "note": "A film that we count as having left this phase is 0.11 J/m² lower in r²SCAN+rVV10. Its faces have over 11 μC/cm² of uncancelled charge. Any faces with which it leaves its phase are passed over, so its faces needn't be those that it has at other thicknesses.", "r²SCAN+rVV10": 1.97, "r²SCAN": 1.96, "PBEsol": 1.79, "LDA": 1.81}, {"member": "1 × (OH⁻ added on the polarisation's positive face and H⁺ added on its negative one)", "note": "The bare film that its change counts from is only metastable, 0.11 J/m² over one that has left the phase, in r²SCAN+rVV10.", "r²SCAN+rVV10": -0.22, "r²SCAN": -0.22, "PBEsol": -0.21, "LDA": -0.21}], "agreement": {"margin": 0.05, "all methods": {"on_each_member's_sign": {"agree": 2, "disagree": 0}, "on_each_pair's_order": {"agree": 1, "disagree": 0}}, "r²SCAN against r²SCAN+rVV10": {"on_each_member's_sign": {"agree": 2, "disagree": 0}, "on_each_pair's_order": {"agree": 1, "disagree": 0}, "mean_difference": -0.005, "mean_absolute_difference_as_percent_of_the_mean_size": 0.5, "mean_absolute_difference_in_changes_between_members_as_percent_of_their_mean_size": 0.5}, "PBEsol against r²SCAN+rVV10": {"on_each_member's_sign": {"agree": 2, "disagree": 0}, "on_each_pair's_order": {"agree": 1, "disagree": 0}, "mean_difference": -0.085, "mean_absolute_difference_as_percent_of_the_mean_size": 8.7, "mean_absolute_difference_in_changes_between_members_as_percent_of_their_mean_size": 8.7}, "LDA against r²SCAN+rVV10": {"on_each_member's_sign": {"agree": 2, "disagree": 0}, "on_each_pair's_order": {"agree": 1, "disagree": 0}, "mean_difference": -0.075, "mean_absolute_difference_as_percent_of_the_mean_size": 7.8, "mean_absolute_difference_in_changes_between_members_as_percent_of_their_mean_size": 7.8}}}, {"quantity": "the polar shift in the film's middle, as a percentage of the crystal's", "methods_and_checks": [{"for": ["nothing"], "about": "Single points, in VASP unless another code is named, on r²SCAN+rVV10 structures that the learned potential PET-MAD searched, at 0 K with static nuclei. One-shot HSE06 is HSE06's energy and levels on r²SCAN+rVV10's orbitals, without self-consistency. It hasn't been checked against measurements. A search with twice the effort, from another seed, found a lower form, by over 0.02 J/m², in 0 of 40 bare films that keep their phase. The largest gain was 0.00 J/m², or 0% of their mean surface energy. The records give the forms so found, but a film with no such start may have missed as much."}, {"for": ["1 × (OH⁻ added on the polarisation's positive face and H⁺ added on its negative one)"], "about": "Single points, in VASP unless another code is named, on r²SCAN+rVV10 structures that the learned potential PET-MAD searched, at 0 K with static nuclei. One-shot HSE06 is HSE06's energy and levels on r²SCAN+rVV10's orbitals, without self-consistency. It hasn't been checked against measurements. A search with twice the effort, from another seed, found a lower form, by over 0.02 J/m², in 3 of 34 films with an ending or moved ions that keep their phase. The largest gain was 0.09 J/m², or 8% of their mean surface energy. The records give the forms so found, but a film with no such start may have missed as much. With hydrogen on the faces, the levels depend on which of several nearly tied arrangements is lowest. In 33 of our first 94 watered films with several forms, those within 0.1 eV of each other differed by over 0.5 eV in the vacuum's step, and by up to 1.9 eV, or 30% of an ionisation energy."}], "members": [{"member": "nothing", "note": "A film that we count as having left this phase is 0.11 J/m² lower in r²SCAN+rVV10. Its faces have over 11 μC/cm² of uncancelled charge. Any faces with which it leaves its phase are passed over, so its faces needn't be those that it has at other thicknesses.", "r²SCAN+rVV10": 68.0}, {"member": "1 × (OH⁻ added on the polarisation's positive face and H⁺ added on its negative one)", "note": "The bare film that its change counts from is only metastable, 0.11 J/m² over one that has left the phase, in r²SCAN+rVV10.", "r²SCAN+rVV10": 103.0}]}]}